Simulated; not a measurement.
{"series": "Exchange of Cl in SiClZ3 with H2O, in the gas", "what_changes": "the ligand Z, which stays", "about": "These values are gathered from the members' own records, and the series may have further members that aren't given here. A pair of members is compared in the methods that have both. The methods disagree on it if two put it in opposite orders, each by more than any stated margin, and it's otherwise too close to tell if one is within that margin. Signs are counted likewise. A percentage is null where the mean size is within the margin. Agreement between methods doesn't show that they're right.", "quantities": [{"quantity": "the reaction's enthalpy at 298 K, in kJ/mol", "methods_and_checks": ["Single points, in Gaussian bases, on PBE0-D3(BJ) structures, with shared vibrational and spin–orbit terms. CCSD(T) is in a triple-zeta basis, with MP2's correction to quadruple zeta. A member may never have been made. The check that follows covers only the members that are marked as within it. On 30 measured exchange enthalpies (nearly all the mean, per ligand, of replacing all of a centre's halides, methyls or hydrides with HF or water), ωB97M-V is off by a mean of 5 kJ/mol (11%), and passes the marks that were set beforehand."], "members": [{"member": "SiH3Cl (Z = H)", "note": "It's within the check.", "ωB97M-V": 5.6, "PBE0-D3(BJ)": 11.0, "r²SCAN-D4": 5.8, "ωB97M(2)": 4.3, "CCSD(T)": 3.2}, {"member": "SiMe3Cl (Z = Me)", "note": "It's within the check.", "ωB97M-V": 11.2, "PBE0-D3(BJ)": 16.9, "r²SCAN-D4": 10.8, "ωB97M(2)": 10.5, "CCSD(T)": 8.5}, {"member": "SiCl4 (Z = Cl)", "note": "It's within the check.", "ωB97M-V": -20.3, "PBE0-D3(BJ)": -14.8, "r²SCAN-D4": -21.3, "ωB97M(2)": -21.2, "CCSD(T)": -22.4}], "agreement": {"margin": 4.0, "all methods": {"on_each_member's_sign": {"agree": 2, "disagree": 0, "too_close_to_tell": 1}, "on_each_pair's_order": {"agree": 3, "disagree": 0}}, "PBE0-D3(BJ) against ωB97M-V": {"on_each_member's_sign": {"agree": 3, "disagree": 0}, "on_each_pair's_order": {"agree": 3, "disagree": 0}, "mean_difference": 5.53, "mean_absolute_difference_as_percent_of_the_mean_size": 44.7, "mean_absolute_difference_in_changes_between_members_as_percent_of_their_mean_size": 1.0}, "r²SCAN-D4 against ωB97M-V": {"on_each_member's_sign": {"agree": 3, "disagree": 0}, "on_each_pair's_order": {"agree": 3, "disagree": 0}, "mean_difference": -0.4, "mean_absolute_difference_as_percent_of_the_mean_size": 4.3, "mean_absolute_difference_in_changes_between_members_as_percent_of_their_mean_size": 3.8}, "ωB97M(2) against ωB97M-V": {"on_each_member's_sign": {"agree": 3, "disagree": 0}, "on_each_pair's_order": {"agree": 3, "disagree": 0}, "mean_difference": -0.967, "mean_absolute_difference_as_percent_of_the_mean_size": 7.8, "mean_absolute_difference_in_changes_between_members_as_percent_of_their_mean_size": 1.9}, "CCSD(T) against ωB97M-V": {"on_each_member's_sign": {"agree": 2, "disagree": 0, "too_close_to_tell": 1}, "on_each_pair's_order": {"agree": 3, "disagree": 0}, "mean_difference": -2.4, "mean_absolute_difference_as_percent_of_the_mean_size": 19.4, "mean_absolute_difference_in_changes_between_members_as_percent_of_their_mean_size": 1.9}}}, {"quantity": "the saddle point's enthalpy over the separate reactants at 298 K, in kJ/mol", "methods_and_checks": ["Single points, in Gaussian bases, on PBE0-D3(BJ) structures, with shared vibrational and spin–orbit terms. CCSD(T) is in a triple-zeta basis, with MP2's correction to quadruple zeta. A member may never have been made. The check that follows covers only the members that are marked as within it. A check on 9 measured activation energies (of β-hydride elimination from alkyls of B, Al and Ga, and of the decay of SiH4, Si2H6 and GeH4) missed its marks, as only 5 gave a saddle in PBE0. With ωB97M-V added for such saddles, 9 of the same cases give one, and ωB97M-V is off by a mean of 10 kJ/mol (6.3%), and most on Si2H6, whose saddle lies under its products. Its changes between like molecules are 83% off, and too few are clear for a verdict. Any complex of the two reactants isn't calculated here. Where a Lewis acid meets a base such as NH3 or H2O, the barrier from their complex can be higher by 100 kJ/mol or more."], "members": [{"member": "SiH3Cl (Z = H)", "ωB97M-V": 80.2, "PBE0-D3(BJ)": 76.6, "r²SCAN-D4": 74.3, "ωB97M(2)": 86.1, "CCSD(T)": 89.0}, {"member": "SiMe3Cl (Z = Me)", "ωB97M-V": 100.1, "PBE0-D3(BJ)": 100.5, "r²SCAN-D4": 96.9, "ωB97M(2)": 106.2, "CCSD(T)": 108.2}, {"member": "SiCl4 (Z = Cl)", "ωB97M-V": 86.3, "PBE0-D3(BJ)": 81.1, "r²SCAN-D4": 76.5, "ωB97M(2)": 93.2, "CCSD(T)": 95.9}], "agreement": {"margin": 4.0, "all methods": {"on_each_member's_sign": {"agree": 3, "disagree": 0}, "on_each_pair's_order": {"agree": 2, "disagree": 0, "too_close_to_tell": 1}}, "PBE0-D3(BJ) against ωB97M-V": {"on_each_member's_sign": {"agree": 3, "disagree": 0}, "on_each_pair's_order": {"agree": 3, "disagree": 0}, "mean_difference": -2.8, "mean_absolute_difference_as_percent_of_the_mean_size": 3.5, "mean_absolute_difference_in_changes_between_members_as_percent_of_their_mean_size": 28.1}, "r²SCAN-D4 against ωB97M-V": {"on_each_member's_sign": {"agree": 3, "disagree": 0}, "on_each_pair's_order": {"agree": 2, "disagree": 0, "too_close_to_tell": 1}, "mean_difference": -6.3, "mean_absolute_difference_as_percent_of_the_mean_size": 7.1, "mean_absolute_difference_in_changes_between_members_as_percent_of_their_mean_size": 33.2}, "ωB97M(2) against ωB97M-V": {"on_each_member's_sign": {"agree": 3, "disagree": 0}, "on_each_pair's_order": {"agree": 3, "disagree": 0}, "mean_difference": 6.3, "mean_absolute_difference_as_percent_of_the_mean_size": 7.1, "mean_absolute_difference_in_changes_between_members_as_percent_of_their_mean_size": 5.0}, "CCSD(T) against ωB97M-V": {"on_each_member's_sign": {"agree": 3, "disagree": 0}, "on_each_pair's_order": {"agree": 3, "disagree": 0}, "mean_difference": 8.83, "mean_absolute_difference_as_percent_of_the_mean_size": 9.9, "mean_absolute_difference_in_changes_between_members_as_percent_of_their_mean_size": 7.5}}}]}